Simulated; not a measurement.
{"material": "amorphous SiO₂/largely crystalline HfO₂ with an oxide layer of 50% Bi and 50% Zr", "family": "dipole layers between amorphous silica and largely crystalline hafnia", "design": {"dopant": "Bi", "codopant": "Zr", "share": 50}, "added_cations_1e14_per_cm2": {"Bi": 3.63, "Zr": 3.63}, "method": "Learned potentials made this structure. NEP89 quenched the two films, and PET-MAD relaxed them, and then, with every mass set to 25 u, melted the middle of the stack at 5000 K, held it at 3200 K for 4.5 ps, cooled it to 1400 K in 9 ps and then to 100 K, and relaxed it. r²SCAN at 500 eV (PAW, Γ point, dipole correction) then relaxed it for up to 12 steps, towards 0.12 eV/Å. Atoms tagged 0 stayed where the potentials put them, and those tagged 2 moved as one body. The undoped stacks' and crystalline oxides' values were calculated beforehand in the DFT code, with the same PAW files. A threshold shift is the vacuum step of a blank, which is the same stack with a layer of HfO₂, less this stack's.", "check_against_measurements": "This method missed its check: for six elements, differences between mean shifts were 0.32 V off, where 0.25 was allowed and predicting no change gives 0.44. That supports a large change's direction, and not its size. The other quantities are unchecked. No measured shift was compared for Bi. No measured shift was compared for Zr.", "limits": "There is no silicon channel, gate metal or fixed charge, and the layer was put at the interface by hand. The potentials have no explicit long-range electrostatics. PET-MAD's energies favour large dipoles more than r²SCAN's do, so it probably exaggerates differences between layers. The slab's free faces can set its gap. The melt's height is fixed by an assumed volume for each oxide, which the added thickness mostly repeats.", "note": "This is one small glass. Its step scatters from glass to glass by 0.6 to 1.2 V, depending on the layer, so only the mean of many is a prediction. A state's shares are as the DFT code divides it among the atoms, and another division would give other shares.", "zero_of_the_shifts": "The blank only adds HfO₂ to HfO₂, which should shift nothing, yet its vacuum step lies 0.26 ± 0.05 V from that of the stack with no layer, for an unknown cause. So the zero of these shifts is unsure by about that much, and those from the blank were mostly more negative than the measured ones.", "threshold_shift_of_all_cells_V": {"mean": -0.333, "standard_error": 0.068, "cells": 127, "mean_from_the_stack_with_no_layer": -0.069}, "r2SCAN": {"vacuum_step_hafnia_less_silica_eV": -0.541, "slab_gap_eV": 3.266, "highest_filled_state_shares": {"O": 0.95, "Si": 0.0, "Hf": 0.05, "Bi": 0.01, "Zr": 0.0}, "lowest_empty_state_shares": {"O": 0.4, "Si": 0.02, "Hf": 0.01, "Bi": 0.56, "Zr": 0.0}, "threshold_shift_V": -1.382, "largest_force_left_eV_per_angstrom": 0.113, "dopants": {"Bi": {"effective_coordination_number": 3.92, "oxygen_bond_angstrom": 2.213, "share_of_its_oxygens_on_Si": 0.44, "share_of_its_oxygens_on_Hf": 0.56}, "Zr": {"effective_coordination_number": 4.68, "oxygen_bond_angstrom": 2.028, "share_of_its_oxygens_on_Si": 0.24, "share_of_its_oxygens_on_Hf": 0.65}}, "Si_O_Si_bridges": 42, "oxygens_on_one_Si": 12, "O_O_bonds": 0}, "structure_from_the_learned_potentials": {"cell_angstrom": [10.5, 10.5, 29.0], "elements": "O O O O O Si O Si O O O O Si O Si O Si O Si O O O O Si O Si Si Si O Si O O O Si O Si Si O Si Si O O Si O O Si O Si O O O O O O O Si Si O O O O Si O O O O O O Si O O Si O O O O Hf O Hf Hf Hf Hf O O O O O O O Hf O O O O O O Hf O Hf Hf O O O O O O Hf O O O O Hf O Hf O O O Hf O Hf O O O O Hf O O O O O Hf Hf Hf O O Hf Hf O O Hf O Hf Hf Hf Bi O O O Bi Zr O Bi O O O Zr Zr O O Bi Zr O O O O O", "tags": "1110100010101001100111111110100100011111110100100011001110100000010000101121112222212122212111212212111121221121212122222211221222121111121121121111111111111111111111", "positions_angstrom": [[4.411, 1.226, 10.52], [2.584, 7.753, 9.701], [5.763, 4.929, 11.699], [7.817, 4.798, 7.778], [0.713, 6.753, 11.12], [1.522, 1.25, 6.027], [5.402, 3.393, 7.521], [4.64, 0.647, 6.158], [6.945, 8.731, 14.245], [2.52, 8.545, 5.207], [4.192, 4.58, 9.563], [1.077, 5.396, 6.508], [4.52, 0.196, 9.232], [9.558, 6.74, 7.739], [8.636, 4.002, 6.621], [9.394, 1.102, 9.152], [2.272, 7.2, 11.181], [3.071, 0.876, 5.913], [10.462, 2.067, 8.38], [9.17, 8.198, 12.98], [2.379, 8.305, 12.352], [7.546, 6.802, 9.456], [1.842, 1.64, 11.497], [10.365, 5.4, 11.221], [9.728, 2.302, 11.471], [1.746, 8.545, 13.838], [7.589, 7.817, 13.064], [1.106, 8.886, 5.924], [7.321, 3.677, 13.58], [4.436, 5.568, 5.526], [0.708, 10.421, 5.464], [0.789, 2.901, 9.464], [4.964, 9.688, 5.524], [10.241, 6.297, 6.319], [1.336, 2.779, 5.421], [9.723, 9.746, 12.92], [4.252, 4.758, 11.166], [7.47, 0.84, 10.974], [3.468, 1.807, 11.732], [9.055, 0.988, 10.748], [3.307, 6.015, 11.532], [9.584, 5.127, 9.818], [2.011, 4.146, 6.054], [9.807, 10.146, 11.318], [1.316, 8.785, 7.551], [4.153, 4.334, 8.005], [0.968, 4.227, 11.613], [5.995, 3.208, 5.996], [0.04, 7.7, 5.541], [4.352, 5.691, 7.146], [9.357, 5.256, 12.434], [0.677, 9.829, 13.644], [7.597, 3.036, 5.891], [9.241, 5.176, 5.652], [2.974, 10.234, 9.057], [0.772, 2.747, 11.047], [6.297, 4.922, 13.26], [9.753, 3.099, 7.362], [7.17, 6.324, 13.343], [5.626, 4.54, 5.132], [3.855, 8.33, 7.446], [4.02, 8.399, 5.816], [4.667, 7.1, 5.08], [5.421, 1.825, 5.392], [1.115, 1.322, 7.572], [5.441, 9.442, 9.661], [2.792, 3.655, 7.407], [5.012, 0.698, 7.742], [2.661, 8.774, 8.468], [3.067, 4.83, 5.012], [3.69, 3.395, 11.806], [8.626, 5.834, 8.707], [3.708, 8.252, 18.041], [2.198, 0.394, 20.301], [2.212, 2.072, 23.987], [7.775, 0.31, 18.274], [3.893, 9.492, 19.894], [5.754, 0.381, 20.22], [7.462, 8.47, 23.56], [2.21, 5.883, 22.465], [0.461, 8.471, 23.563], [0.462, 3.219, 23.562], [7.462, 6.996, 22.172], [9.212, 0.387, 20.373], [0.461, 9.721, 21.978], [2.229, 8.326, 20.103], [0.462, 1.748, 22.172], [5.712, 7.325, 23.986], [0.462, 4.471, 21.98], [9.298, 1.666, 18.765], [9.209, 9.764, 23.933], [0.229, 5.607, 18.162], [2.086, 5.612, 20.22], [2.897, 9.021, 14.851], [9.21, 2.072, 23.986], [9.267, 3.095, 20.221], [3.962, 8.469, 23.563], [7.46, 1.747, 22.172], [7.045, 8.323, 16.26], [5.71, 5.883, 22.464], [9.905, 4.72, 15.223], [5.614, 8.359, 20.018], [3.713, 3.009, 18.068], [3.981, 5.689, 18.494], [2.211, 7.323, 23.988], [2.176, 3.071, 20.083], [5.71, 0.634, 22.462], [9.211, 7.323, 23.988], [5.703, 3.126, 19.893], [9.188, 8.393, 20.066], [3.959, 4.469, 21.981], [0.486, 9.47, 19.842], [7.461, 9.72, 21.976], [2.149, 6.855, 18.568], [3.959, 9.719, 21.979], [8.992, 7.308, 16.465], [2.209, 9.764, 23.936], [2.21, 0.634, 22.463], [0.461, 6.998, 22.173], [9.211, 0.635, 22.461], [5.711, 2.074, 23.987], [5.71, 4.515, 23.938], [2.436, 0.882, 16.313], [9.254, 5.64, 20.301], [7.461, 3.219, 23.563], [3.961, 1.747, 22.173], [0.198, 2.245, 14.031], [3.961, 6.996, 22.176], [7.459, 4.47, 21.979], [2.208, 4.514, 23.939], [7.5, 4.23, 19.852], [9.211, 5.884, 22.463], [9.15, 6.962, 18.641], [0.436, 0.354, 18.39], [7.731, 2.918, 18.242], [2.145, 1.666, 18.532], [3.924, 4.159, 19.829], [9.21, 4.513, 23.936], [5.778, 6.966, 16.57], [7.452, 9.585, 19.857], [5.712, 9.765, 23.936], [0.437, 4.248, 19.8], [0.212, 6.299, 15.955], [3.961, 3.219, 23.564], [7.432, 8.874, 9.672], [7.389, 8.226, 18.281], [0.437, 2.856, 18.234], [0.896, 7.308, 14.397], [3.875, 4.75, 16.041], [5.703, 6.819, 18.689], [0.493, 8.066, 18.263], [6.615, 0.18, 12.872], [6.925, 8.659, 11.782], [3.636, 1.175, 13.204], [8.605, 0.261, 13.538], [9.359, 3.696, 13.682], [2.038, 1.722, 14.529], [5.727, 5.569, 20.365], [3.784, 0.288, 18.346], [5.87, 1.657, 18.306], [3.728, 9.682, 16.552], [7.454, 5.696, 18.465], [5.035, 4.974, 14.224], [5.665, 9.862, 16.34], [2.184, 6.195, 16.559], [2.577, 3.477, 15.012]]}, "structure_after_r2SCAN": {"cell_angstrom": [10.5, 10.5, 29.0], "elements": "O O O O O Si O Si O O O O Si O Si O Si O Si O O O O Si O Si Si Si O Si O O O Si O Si Si O Si Si O O Si O O Si O Si O O O O O O O Si Si O O O O Si O O O O O O Si O O Si O O O O Hf O Hf Hf Hf Hf O O O O O O O Hf O O O O O O Hf O Hf Hf O O O O O O Hf O O O O Hf O Hf O O O Hf O Hf O O O O Hf O O O O O Hf Hf Hf O O Hf Hf O O Hf O Hf Hf Hf Bi O O O Bi Zr O Bi O O O Zr Zr O O Bi Zr O O O O O", "tags": "1110100010101001100111111110100100011111110100100011001110100000010000101121112222212122212111212212111121221121212122222211221222121111121121121111111111111111111111", "positions_angstrom": [[4.424, 1.236, 10.502], [2.61, 7.778, 9.716], [5.793, 4.906, 11.701], [7.817, 4.798, 7.778], [0.764, 6.757, 11.122], [1.522, 1.25, 6.027], [5.402, 3.393, 7.521], [4.64, 0.647, 6.158], [6.962, 8.749, 14.203], [2.52, 8.545, 5.207], [4.204, 4.589, 9.558], [1.077, 5.396, 6.508], [4.515, 0.195, 9.227], [9.558, 6.74, 7.739], [8.636, 4.002, 6.621], [9.394, 1.104, 9.141], [2.315, 7.22, 11.201], [3.071, 0.876, 5.913], [10.462, 2.067, 8.38], [9.182, 8.206, 12.942], [2.434, 8.308, 12.388], [7.549, 6.806, 9.445], [1.869, 1.645, 11.479], [10.406, 5.411, 11.213], [9.753, 2.293, 11.461], [1.763, 8.587, 13.856], [7.606, 7.816, 13.031], [1.106, 8.886, 5.924], [7.367, 3.662, 13.551], [4.436, 5.568, 5.526], [0.708, 10.421, 5.464], [0.797, 2.902, 9.451], [4.964, 9.688, 5.524], [10.241, 6.297, 6.319], [1.336, 2.779, 5.421], [9.751, 9.746, 12.89], [4.283, 4.77, 11.164], [7.494, 0.821, 10.971], [3.49, 1.826, 11.715], [9.073, 0.986, 10.742], [3.364, 6.042, 11.532], [9.596, 5.148, 9.821], [2.011, 4.146, 6.054], [9.834, 10.143, 11.287], [1.316, 8.785, 7.551], [4.153, 4.334, 8.005], [1.002, 4.228, 11.577], [5.995, 3.208, 5.996], [0.04, 7.7, 5.541], [4.352, 5.691, 7.146], [9.424, 5.28, 12.449], [0.699, 9.848, 13.602], [7.597, 3.036, 5.891], [9.241, 5.176, 5.652], [2.968, 10.244, 9.038], [0.788, 2.743, 11.035], [6.338, 4.912, 13.261], [9.753, 3.099, 7.362], [7.209, 6.32, 13.315], [5.626, 4.54, 5.132], [3.855, 8.33, 7.446], [4.02, 8.399, 5.816], [4.667, 7.1, 5.08], [5.421, 1.825, 5.392], [1.115, 1.322, 7.572], [5.423, 9.432, 9.646], [2.792, 3.655, 7.407], [5.012, 0.698, 7.742], [2.661, 8.774, 8.468], [3.067, 4.83, 5.012], [3.688, 3.416, 11.784], [8.626, 5.834, 8.707], [3.718, 8.463, 18.051], [2.178, 0.632, 20.287], [2.178, 2.32, 23.984], [7.731, 0.565, 18.276], [3.873, 9.74, 19.895], [5.726, 0.631, 20.206], [7.428, 8.717, 23.558], [2.176, 6.131, 22.462], [0.428, 8.718, 23.56], [0.428, 3.467, 23.56], [7.428, 7.244, 22.17], [9.182, 0.63, 20.364], [0.427, 9.969, 21.975], [2.213, 8.566, 20.099], [0.428, 1.996, 22.17], [5.679, 7.572, 23.984], [0.428, 4.719, 21.977], [9.272, 1.912, 18.766], [9.176, 10.011, 23.931], [0.186, 5.825, 18.159], [2.047, 5.846, 20.22], [2.884, 9.102, 14.886], [9.177, 2.32, 23.983], [9.237, 3.33, 20.226], [3.928, 8.717, 23.561], [7.427, 1.995, 22.169], [7.051, 8.463, 16.247], [5.677, 6.131, 22.462], [9.856, 4.802, 15.295], [5.593, 8.602, 20.024], [3.633, 3.273, 18.035], [3.955, 5.918, 18.513], [2.177, 7.571, 23.986], [2.149, 3.294, 20.089], [5.677, 0.882, 22.459], [9.178, 7.57, 23.985], [5.662, 3.36, 19.856], [9.15, 8.636, 20.062], [3.926, 4.717, 21.978], [0.458, 9.702, 19.843], [7.427, 9.968, 21.974], [2.131, 7.089, 18.58], [3.926, 9.967, 21.976], [8.978, 7.465, 16.461], [2.175, 10.012, 23.934], [2.177, 0.882, 22.46], [0.428, 7.245, 22.171], [9.178, 0.882, 22.458], [5.678, 2.321, 23.984], [5.677, 4.763, 23.936], [2.444, 1.049, 16.286], [9.228, 5.88, 20.297], [7.428, 3.467, 23.56], [3.928, 1.995, 22.171], [0.264, 2.344, 14.014], [3.927, 7.244, 22.174], [7.425, 4.718, 21.977], [2.175, 4.762, 23.937], [7.465, 4.472, 19.856], [9.178, 6.132, 22.461], [9.121, 7.195, 18.655], [0.408, 0.582, 18.383], [7.71, 3.172, 18.24], [2.115, 1.89, 18.532], [3.888, 4.39, 19.837], [9.177, 4.76, 23.933], [5.771, 7.131, 16.576], [7.42, 9.828, 19.855], [5.678, 10.013, 23.933], [0.408, 4.476, 19.811], [0.176, 6.398, 15.996], [3.928, 3.467, 23.561], [7.418, 8.883, 9.656], [7.359, 8.465, 18.268], [0.416, 3.094, 18.237], [0.897, 7.36, 14.414], [3.872, 4.936, 16.084], [5.671, 7.061, 18.699], [0.466, 8.29, 18.281], [6.654, 0.183, 12.895], [6.934, 8.659, 11.756], [3.688, 1.237, 13.2], [8.655, 0.274, 13.524], [9.388, 3.765, 13.737], [2.118, 1.889, 14.516], [5.701, 5.804, 20.364], [3.778, 0.513, 18.324], [5.864, 1.9, 18.262], [3.744, 9.864, 16.538], [7.424, 5.936, 18.48], [5.118, 4.947, 14.268], [5.669, 10.016, 16.251], [2.157, 6.356, 16.59], [2.608, 3.654, 15.017]]}, "run_times": ["melt and quench of 2 cells with the learned potential PET-MAD, 64 runs (166 atoms): 2,964 to 5,564 s each on 4 vCPUs (AMD EPYC).", "r²SCAN relaxation, 128 runs (166 atoms): 110 to 725 s each on 16 vCPUs (AMD EPYC, Intel Xeon).", "HSE06 single point, 4 runs (166 atoms): 494 to 808 s each on 16 vCPUs (AMD EPYC, Intel Xeon)."]}